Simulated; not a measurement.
{"formula": "Al2TeSCl2", "space_group": "Cm", "property": "refractive index and optical absorption", "method": {"name": "r²SCAN+rVV10 by independent particles, moved to HSE06's gap, without excitons, local fields, phonons or spin–orbit coupling", "program": "dft", "known_error": "In our tests on 54 crystals with direct gaps over 1.2 eV, it missed the refractive index measured below the gap by 3% on average, while Abbe numbers were about a quarter too high, and absorption near the edge was often only half the measured."}, "notes": ["Local fields would lower the index and the absorption most for light polarised perpendicular to its chains. If p, d or f levels of Te form a band edge, spin–orbit coupling mixes them, which can brighten a weak or forbidden transition, though not one that parity forbids, and can shrink the spread between polarisations.", "The onsets share the error of HSE06's gap. In our tests on 150 semiconductors to which it gave 1 to 4 eV, HSE06 missed the measured gap by 0.3 eV on average, and was up to about 1 eV too narrow in ionic ones.", "The remaining notes are on the crystal's structure and ground state.", "The gap in r²SCAN+rVV10 is typically 20 to 30% too narrow, by our tests."], "caution": "Some of these results are doubtful; see the notes after them.", "structure": {"cell": {"a": 14.525, "b": 3.849, "c": 6.775, "beta": 118.33}, "sites": [["Al", "2a", 0, 0, 0], ["Al", "2a", 0.3582, 0, 0.1093], ["Te", "2a", 0.5644, 0, 0.2933], ["S", "2a", 0.8216, 0, 0.887], ["Cl", "2a", 0.0452, 0, 0.7474], ["Cl", "2a", 0.2938, 0, 0.3292]], "relaxed_in": "r²SCAN+rVV10", "starting_structure": "a calculated one from the Open Quantum Materials Database"}, "values": {"refractive_index_at_long_wavelengths": 2.03, "electronic_permittivity": 4.12, "refractive_index_at_589_nm": 2.1, "refractive_index_at_589_nm_by_polarisation": {"at 8° from c": 2.02, "nearly perpendicular to the bc plane": 2.08, "along b": 2.2}, "birefringence_at_long_wavelengths": 0.131, "birefringence_at_589_nm": 0.176, "abbe_number": 19, "onset_of_direct_absorption_at_1_per_μm_eV": 3.22, "onset_above_band_gap_eV": 0.06, "onset_of_direct_absorption_at_10_per_μm_eV": 4.81, "direct_absorption_at_589_nm_per_μm": 0, "efficiency_of_an_ideal_solar_cell_0.5_μm_thick_by_direct_absorption_percent": 2.6}, "ground_state": {"method": "r²SCAN+rVV10", "program": "dft", "energy_above_hull_meV_per_atom": 59, "magnetic_order": "none"}, "notes_on_the_results": {"notes": ["Every transition is moved up by 0.40 eV, which makes the least direct gap 3.17 eV, as in HSE06. That is also its band gap, to within 0.02 eV.", "The transition across r²SCAN+rVV10's least direct gap, at Γ, is weak: its Kane energy 2|p|²/m is 0.32 eV, as a mean over polarisations. The first transition at that point whose mean Kane energy is 1 eV or more lies 1.14 eV higher.", "Some polarisation reaches 1 per μm at 3.19 eV, and at 4.76 eV all of them do, a spread of 1.57 eV. The first polarisation lies along b and the last at 26° from c, 90° apart.", "Up to 10 eV, the mean ε₂, smoothed by 0.1 eV, has peaks of 0.47 at 3.5 eV, 7.1 at 6.4 eV and 7.4 at 7.7 eV.", "Sunlight (AM1.5G) offers 1.2 mA/cm² above the band gap of 3.15 eV, of which a film 500 nm thick on a mirror, with no reflection at its front, absorbs 1.0. With only the radiative loss of a perfect absorber with that gap, a film's efficiency would be 2.6%.", "Spin–orbit coupling, which is left out, narrows the least direct gap by 0.08 eV, and may move the onsets by as much."]}, "run_times": {"this_property": ["HSE06 single point with band energies (6 atoms, 72 k-points, bands at 4 k-points): 14 s on 16 vCPUs (Intel Xeon).", "r²SCAN+rVV10 single point with independent-particle optics (6 atoms, 108 k-points, 52 bands, k·p interpolation between the k-points): 59 s on 4 vCPUs (Intel Xeon).", "r²SCAN+rVV10 single point with independent-particle optics (6 atoms, 108 k-points, 1 k-point for the optics, 14 empty bands): 46 s on 4 vCPUs (Intel Xeon).", "Together these used 11 vCPU-minutes."]}}